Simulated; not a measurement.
{"formula": "NiAu5Zn6", "space_group": "Immm", "property": "electric field gradients and quadrupole couplings", "method": {"name": "r²SCAN", "program": "dft", "known_error": "In our tests on 74 crystals, 83 quadrupole couplings of various elements lay typically 10% from the measured ones, and within 25% four times in five, though small ones can be far off."}, "notes": ["The gradients are for atoms at rest. Vzz is the tensor's principal value of largest size. A coupling is the size of eQVzz/h, for the isotope's tabulated quadrupole moment Q (Stone, IAEA, INDC(NDS)-0833, 2021). A site's number counts its element's sites in the structure's order. The gradients are calculated with harder PAW data than usual, which can change the gradients at elements other than Au by about a tenth.", "Spin–orbit coupling is left out, which can move the gradients at and beside Au. In our tests it moved some heavy elements' by next to nothing, and Bi's in Bi₂Se₃ by over half."], "caution": "Some of these results are doubtful; see the notes after them.", "values": {"sites": {"Ni": {"Vzz_1e21_V_per_m2": null}, "Zn1": {"Vzz_1e21_V_per_m2": -0.93, "asymmetry": 0.14, "isotope": "67Zn", "quadrupole_coupling_size_MHz": 2.73, "highest_NQR_line_MHz": 0.817}, "Zn2": {"Vzz_1e21_V_per_m2": 0.22, "asymmetry": 0.36, "isotope": "67Zn", "quadrupole_coupling_size_MHz": 0.656, "highest_NQR_line_MHz": 0.192}}}, "structure": {"cell": {"a": 4.392, "b": 6.177, "c": 13.242}, "sites": [["Ni", "2a", 0, 0, 0], ["Au", "2d", 0.5, 0, 0.5], ["Au", "4i", 0, 0, 0.3316], ["Au", "4j", 0.5, 0, 0.1724], ["Zn", "4h", 0, 0.2717, 0.5], ["Zn", "8l", 0, 0.2384, 0.1565]], "relaxed_in": "r²SCAN", "starting_structure": "a calculated one from the Alexandria database"}, "ground_state": {"method": "r²SCAN", "program": "dft", "energy_above_hull_meV_per_atom": 32, "magnetic_order": "none"}, "notes_on_the_results": {"notes": ["In 10²¹ V/m², Vzz comes out as −0.41 (asymmetry 0.63) at Ni. That isn't given as a value, since it changes much with the k-points.", "At Au2, a coarser mesh of k-points changes the gradient by 25%.", "At Au3, a coarser mesh of k-points changes the gradient by 10%.", "By Löwdin's projections, Au1's d orbitals hold 9.78 electrons, and dxy + dx²−y² − (dxz + dyz)/2 − dz² is +0.01, with z along the axis of Vzz; Au2's d orbitals hold 9.79 electrons, and dxy + dx²−y² − (dxz + dyz)/2 − dz² is 0.00, with z along the axis of Vzz; Au3's d orbitals hold 9.78 electrons, and dxy + dx²−y² − (dxz + dyz)/2 − dz² is −0.01, with z along the axis of Vzz. These counts move charge from anions to cations, so they compare only between sites with like neighbours, and to about 0.03 electron. A positive imbalance makes Vzz more positive, but uneven p orbitals, which aren't counted, often outweigh it.", "At Zn1 and Zn2, a coarser mesh of k-points may change the gradient by up to a quarter, or by 0.04 × 10²¹ V/m² where it is small.", "The remaining notes are on the crystal's structure and ground state.", "The crystal's relaxation began in space group C2/m with 12 atoms in the primitive cell, and ended within 0.03 Å of the higher symmetry of space group Immm."]}, "run_times": {"this_property": ["r²SCAN single point with electric field gradients, 2 runs (12 atoms, 800 eV cutoff): 49 s (480 k-points) and 2.1 min (1,125 k-points) on 16 vCPUs (AMD EPYC).", "r²SCAN single point (12 atoms, 480 k-points): 28 s on 16 vCPUs (AMD EPYC).", "Together these used 54 vCPU-minutes."]}}